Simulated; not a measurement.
{"formula": "TlBF4", "space_group": "Pnma", "property": "Bader charges", "method": {"name": "r²SCAN, with Bader's analysis of the density", "program": "our DFT code", "known_error": "In our tests on over 100 crystals, our DFT code's and VASP's mean charges of an element differed by 0.01 e in the median, and by about 0.3 e at most, in perchlorates, where our DFT code's match a calculation with all the electrons."}, "notes": ["A Bader charge is not an oxidation state: in a salt it's usually smaller, and in an alloy it also counts how the atoms share the space.", "Our own script averages the atoms' charges, and gives any maximum of the density on a bond between two like atoms of a non-metal or metalloid to those atoms.", "The values leave out spin–orbit coupling.", "The remaining notes are on the crystal's structure and ground state.", "Without spin–orbit coupling, the gap in r²SCAN of a halide of Tl or Pb is typically about 10% too narrow.", "With spin–orbit coupling a gap in r²SCAN is usually too narrow, so it needn't be nearer the real one than the gap without."], "values": {"mean_charges_e": {"Tl": 0.94, "B": 2.52, "F": -0.86}, "mean_basin_volumes_Å3": {"Tl": 28.9, "B": 1.0, "F": 15.4}}, "structure": {"cell": {"a": 9.136, "b": 5.56, "c": 7.265}, "sites": [["Tl", "4c", 0.1839, 0.25, 0.1653], ["B", "4c", 0.0655, 0.25, 0.6914], ["F", "4c", 0.1807, 0.25, 0.5641], ["F", "4c", 0.4305, 0.25, 0.8968], ["F", "8d", 0.0778, 0.0444, 0.8044]], "relaxed_in": "r²SCAN", "starting_structure": "a measured one from the Crystallography Open Database"}, "ground_state": {"method": "r²SCAN", "program": "our DFT code", "energy_above_hull_meV_per_atom": 0, "magnetic_order": "none"}, "run_times": {"this_property": ["Our DFT code, r²SCAN single point with Bader charges (24 atoms, 96 k-points): 32 s on 4 vCPUs (AMD EPYC)."]}}